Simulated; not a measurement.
{"material": "Al0.67Sc0.33N with Be on 4.17% of the cation sites and O on 4.17% of the anion sites, stress-free", "wanted": "its permittivity, stiffness and piezoelectric constants", "series": ["Wurtzites with 2 Be on cation sites and 2 O on anion sites, in a cell of 48 formula units, stress-free: the host changes", "Al0.67Sc0.33N with 2 X on cation sites and 2 O on anion sites, in a cell of 48 formula units, stress-free: the element X changes", "Al0.67Sc0.33N with n Be on cation sites and n O on anion sites, in a cell of 48 formula units, stress-free: the number n changes"], "method": "Plane-wave PAW DFT in our DFT code, at 0 K, in a neutral periodic cell of 48 formula units, Al30Sc16Be2N46O2, with a smooth cutoff centred at 570 eV (510 in HSE06). Structures were searched with the learned potential PET-MAD, and relaxed on the forces of r²SCAN+rVV10. The cations are in one fixed quasi-random arrangement. Vacancies and guest anions are on the lowest sites that a search of the stress-free phase found. The cell's a and c are relaxed, and it keeps its hexagonal shape. Values in r²SCAN, PBEsol, LDA and HSE06 are each relaxed again in that functional, on its own lattice. Gaps are between the last filled and the first empty level on four k-points that include Γ, after a search for lower electronic states. Optical permittivities and Born charges are by perturbation theory, on k-points that our DFT code refines. The ions' harmonic response, the stiffness and the Berry phases are by finite differences on the k-point (¼, ¼, ¼), and in HSE06 on those four points.", "definitions": "Permittivities are relative and at fixed strain, stiffnesses are at fixed field, and piezoelectric constants are the proper ones. All are those of one domain, with no part from moving walls, hopping defects or a change of phase. Axis 3 is c, from a cation to the anion that it bonds along c, and the tensors are averaged about it. d33f = e33/C33 and e31f = e31 − e33·C13/C33 are a clamped film's, kt² = e33²/(e33² + ε₀·ε33·C33), and the sound speed is the longitudinal one at open circuit. The effective polar frequency is that at which one vibration with all the Born charges' strength would give the ions' part of the permittivity. The shifts are means along axis 3, for a field or a strain along it, and linearity is tested only there. Coordinations are Hoppe's effective ones.", "known_errors": ["Mean errors of r²SCAN+rVV10 against measurements at room temperature, with marks that were set beforehand: undoped wurtzites' stiffness, 5% on 15 values (mark 10%); undoped wurtzites' piezoelectric constants, 17% on 6 values (mark 20%); undoped wurtzites' static permittivity, 8% on 5 values (mark 15%); AlScN's stiffness, 5% on 14 values (mark 10%) and 8% on 6 changes with doping (mark 50%); AlScN's piezoelectric constants e, 10% on 11 values (mark 20%) and 22% on 2 changes with doping (mark 50%); AlScN's piezoelectric constants d, 13% on 7 values (mark 30%); d33 in wurtzite alloys other than AlScN, 57% on 4 values (mark 30%), which misses; their gain in d33, 37% on 6 changes with doping (mark 50%); AlN alloys' coupling, 36% on 7 values (mark 30%) and 65% on 2 changes with doping (mark 50%), which misses; AlN alloys' sound speed, 6% on 5 values (mark 7%) and 20% on 3 changes with doping (mark 50%); AlN alloys' static permittivity, 19% on 8 values (mark 20%); wurtzites' optical permittivity, 12% on 11 values (mark 10%) and 37% on 5 changes with doping (mark 50%), which misses.", "For AlN and its alloys alone, the sizes were off by these amounts: static permittivity −35 to +15% (9 values); constants e −13 to +24% (14 values); constants d −22 to +28% (9 values); coupling −4 to +94% (7 values); stiffness −16 to +14% (19 values); optical permittivity −6 to −3% (3 values).", "Most alloys' measured values are films' or resonators', and laboratories differ by up to about half, so that error may not all be the method's. Strained films, GaN's piezoelectric constants and hosts other than AlN, GaN and ZnO weren't checked against measurements.", "Against denser k-meshes, in three alloys, the semilocal permittivities, stiffnesses and e33 moved by 0.2% at most, and the shears' e by under 2%.", "In 8 polar cells VASP, along our DFT code's patterns of shifts, differed on average by 12.6% in the ions' part of ε33, 1.2% in e33 and 0.3% in C33.", "In 12 nitride alloys, the standard deviation between two or three quasi-random arrangements was 0 to 8% in e33, 1 to 12% in d33f and 0 to 5% in ε33."], "phases": {"wurtzite": {"static_permittivity_33": {"r²SCAN+rVV10": 13.24, "r²SCAN": 13.18, "PBEsol": 14.3, "LDA": 14.25, "HSE06": 13.03}, "static_permittivity_11": {"r²SCAN+rVV10": 9.38, "r²SCAN": 9.4, "PBEsol": 9.95, "LDA": 9.82, "HSE06": 9.16}, "optical_permittivity_33": {"r²SCAN+rVV10": 5.14, "r²SCAN": 5.12, "PBEsol": 5.64, "LDA": 5.59, "HSE06": 4.89}, "optical_permittivity_11": {"r²SCAN+rVV10": 4.9, "r²SCAN": 4.88, "PBEsol": 5.32, "LDA": 5.29, "HSE06": 4.66}, "e33_C_per_m2": {"r²SCAN+rVV10": 2.62, "r²SCAN": 2.5, "PBEsol": 2.81, "LDA": 3.03, "HSE06": 2.6}, "e31_C_per_m2": {"r²SCAN+rVV10": -0.66, "r²SCAN": -0.64, "PBEsol": -0.67, "LDA": -0.67, "HSE06": -0.66}, "e15_C_per_m2": {"r²SCAN+rVV10": -0.22, "r²SCAN": -0.21, "PBEsol": -0.22, "LDA": -0.22, "HSE06": -0.22}, "d33_pm_per_V": {"r²SCAN+rVV10": 23.0, "r²SCAN": 21.0, "PBEsol": 30.7, "LDA": 34.2, "HSE06": 23.0}, "d31_pm_per_V": {"r²SCAN+rVV10": -8.2, "r²SCAN": -7.5, "PBEsol": -10.7, "LDA": -11.7, "HSE06": -8.2}, "d15_pm_per_V": {"r²SCAN+rVV10": -2.2, "r²SCAN": -2.1, "PBEsol": -2.3, "LDA": -2.2, "HSE06": -2.1}, "d33f_pm_per_V": {"r²SCAN+rVV10": 12.88, "r²SCAN": 12.03, "PBEsol": 15.83, "LDA": 17.16, "HSE06": 12.78}, "e31f_C_per_m2": {"r²SCAN+rVV10": -2.29, "r²SCAN": -2.14, "PBEsol": -2.63, "LDA": -2.88, "HSE06": -2.29}, "thickness_coupling_kt2_percent": {"r²SCAN+rVV10": 22.3, "r²SCAN": 20.5, "PBEsol": 26.0, "LDA": 29.2, "HSE06": 22.3}, "C33_GPa": {"r²SCAN+rVV10": 203, "r²SCAN": 208, "PBEsol": 178, "LDA": 177, "HSE06": 203}, "C11_GPa": {"r²SCAN+rVV10": 297, "r²SCAN": 296, "PBEsol": 279, "LDA": 290, "HSE06": 300}, "C12_GPa": {"r²SCAN+rVV10": 142, "r²SCAN": 139, "PBEsol": 139, "LDA": 146, "HSE06": 141}, "C13_GPa": {"r²SCAN+rVV10": 127, "r²SCAN": 125, "PBEsol": 124, "LDA": 129, "HSE06": 128}, "C44_GPa": {"r²SCAN+rVV10": 101, "r²SCAN": 101, "PBEsol": 95, "LDA": 100, "HSE06": 103}, "sound_speed_along_c_km_per_s": {"r²SCAN+rVV10": 8.82, "r²SCAN": 8.83, "PBEsol": 8.45, "LDA": 8.5, "HSE06": 8.83}, "gap_eV": {"r²SCAN+rVV10": 3.65, "r²SCAN": 3.69, "PBEsol": 3.15, "LDA": 3.08, "HSE06": 4.57}, "lattice_constants_A": {"r²SCAN+rVV10": [3.262, 4.965], "r²SCAN": [3.265, 4.984], "PBEsol": [3.269, 4.943], "LDA": [3.245, 4.885], "HSE06": [3.264, 4.965]}, "what_explains_them_in_r²SCAN+rVV10": {"c_over_a": 1.522, "mean_u": 0.3944, "least_and_most_buckling_of_a_column_A": [0.32, 0.72], "volume_per_cation_site_A3": 22.88, "density_g_per_cm3": 3.362, "by_element": {"Al": {"coordination": 4.0, "bond_A": 1.902, "bader_charge_e": 2.5, "born_charge_11_33_e": [2.63, 2.76], "shift_against_N_pm_per_MV_per_cm": 0.28, "shift_against_N_pm_per_percent_of_strain": 1.09}, "Sc": {"coordination": 4.0, "bond_A": 2.072, "bader_charge_e": 1.89, "born_charge_11_33_e": [3.0, 3.28], "shift_against_N_pm_per_MV_per_cm": 0.47, "shift_against_N_pm_per_percent_of_strain": 2.31}, "Be": {"coordination": 2.9, "bond_A": 1.72, "bader_charge_e": 1.73, "born_charge_11_33_e": [1.72, 1.93], "shift_against_N_pm_per_MV_per_cm": 0.3, "shift_against_N_pm_per_percent_of_strain": 1.26}, "N": {"coordination": 3.7, "bond_A": 1.931, "bader_charge_e": -2.29, "born_charge_11_33_e": [-2.74, -2.91]}, "O": {"coordination": 3.1, "bond_A": 1.926, "bader_charge_e": -1.58, "born_charge_11_33_e": [-2.26, -2.6], "shift_against_N_pm_per_MV_per_cm": 0.07, "shift_against_N_pm_per_percent_of_strain": -0.26}}, "largest_shear_stress_that_the_held_shape_leaves_GPa": 0.8, "vacancies'_and_guest_anions'_sites": [{"what": "O", "bonded_sites": ["Be", "Sc", "Sc", "Sc"], "nearest_dopant_A": 2.0}, {"what": "O", "bonded_sites": ["Al", "Al", "Al", "Be"], "nearest_dopant_A": 2.0}], "effective_polar_frequency_11_33_per_cm": [610, 482], "ions'_part_of_the_permittivity_33": {"linear": 8.1, "between fields of ±1 MV/cm": 8.08}, "with_the_ions_clamped": {"e33_C_per_m2": -0.5, "C33_GPa": 361}, "ions'_part_of_e33_C_per_m2": {"linear": 3.11, "between strains of ±0.5%": 3.12}}}}, "changes": {"from": "AlN with Sc on 33.3% of the cation sites, stress-free", "the wurtzite phase's static permittivity along c": {"r²SCAN+rVV10": 0.31, "r²SCAN": 0.29, "PBEsol": 0.39, "LDA": 0.49, "HSE06": 0.25, "methods_agree_on_the_sign": "yes"}, "the wurtzite phase's e33, in C/m²": {"r²SCAN+rVV10": 0.1, "r²SCAN": 0.09, "PBEsol": 0.12, "LDA": 0.18, "HSE06": 0.07, "methods_agree_on_the_sign": "yes"}, "the wurtzite phase's d33 with its plane clamped, in pm/V": {"r²SCAN+rVV10": 0.82, "r²SCAN": 0.71, "PBEsol": 1.31, "LDA": 1.87, "HSE06": 0.61, "methods_agree_on_the_sign": "yes"}, "the wurtzite phase's thickness coupling kt², in %": {"r²SCAN+rVV10": 1.3, "r²SCAN": 1.2, "PBEsol": 2.0, "LDA": 2.8, "HSE06": 0.9, "methods_agree_on_the_sign": "yes"}, "the wurtzite phase's C33, in GPa": {"r²SCAN+rVV10": -6, "r²SCAN": -5, "PBEsol": -7, "LDA": -10, "HSE06": -5, "methods_agree_on_the_sign": "yes"}}, "r²SCAN+rVV10_structure_of_the_wurtzite_phase": {"cell_A": [[9.785, 0.0, 0.0], [0.0, 11.299, 0.0], [0.0, 0.0, 9.93]], "fractional_positions": {"Al": "0.9983 0.0088 0.0007; 0.1657 0.2431 0.9993; 0.9972 0.1598 0.2504; 0.9937 0.0047 0.5040; 0.1514 0.2528 0.5002; 0.9965 0.1635 0.7512; 0.1594 0.4121 0.7525; 0.1571 0.9234 0.2569; 0.9878 0.4960 0.5134; 0.9954 0.6700 0.7456; 0.1601 0.9174 0.7502; 0.3330 0.1673 0.2610; 0.5088 0.4073 0.2595; 0.5112 0.2471 0.4985; 0.3395 0.4943 0.0068; 0.5023 0.7457 0.0000; 0.5101 0.9178 0.2581; 0.5129 0.7478 0.5060; 0.5041 0.9099 0.7468; 0.8327 0.2499 0.9950; 0.6704 0.1599 0.2565; 0.6737 0.9954 0.5041; 0.8325 0.2444 0.5020; 0.6725 0.1576 0.7458; 0.6611 0.4972 0.9966; 0.8378 0.9194 0.2579; 0.6796 0.4999 0.5097; 0.8303 0.7488 0.5043; 0.6730 0.6691 0.7531; 0.8392 0.9185 0.7467", "Sc": "0.1600 0.4098 0.2369; 0.9960 0.4946 0.9746; 0.1570 0.7533 0.0092; 0.1566 0.7502 0.4848; 0.3332 0.9972 0.0014; 0.5025 0.2520 0.9984; 0.3364 0.9968 0.4855; 0.3291 0.1657 0.7316; 0.5108 0.4171 0.7379; 0.3379 0.6703 0.2421; 0.3309 0.4919 0.4868; 0.3310 0.6661 0.7473; 0.6704 0.9987 0.9935; 0.8324 0.4110 0.2486; 0.8348 0.7548 0.9976; 0.6737 0.6667 0.2473", "Be": "0.9907 0.7008 0.2755; 0.8294 0.4544 0.7682", "N": "0.9972 0.0016 0.1931; 0.1652 0.2300 0.1919; 0.9934 0.1656 0.4424; 0.1409 0.4122 0.4443; 0.0005 0.0035 0.6938; 0.1426 0.2549 0.6900; 0.9978 0.1720 0.9414; 0.1812 0.4061 0.9516; 0.1489 0.7569 0.2254; 0.9790 0.6546 0.4438; 0.1488 0.9290 0.4437; 0.9927 0.5002 0.7122; 0.1528 0.7562 0.6998; 0.9982 0.6669 0.9324; 0.1531 0.9263 0.9422; 0.3367 0.9994 0.2237; 0.5030 0.2423 0.2124; 0.3301 0.1848 0.4567; 0.5223 0.4102 0.4543; 0.3336 0.9833 0.6988; 0.5190 0.2392 0.6891; 0.3255 0.1692 0.9405; 0.4986 0.4254 0.9447; 0.3469 0.4860 0.2062; 0.5071 0.7654 0.1883; 0.3484 0.6725 0.4544; 0.5209 0.9076 0.4474; 0.3184 0.4892 0.6938; 0.5151 0.7496 0.6955; 0.3375 0.6591 0.9689; 0.5007 0.9015 0.9359; 0.6712 0.9992 0.2052; 0.8331 0.2351 0.1886; 0.6718 0.1599 0.4482; 0.8325 0.4075 0.4589; 0.6696 0.9950 0.6978; 0.6787 0.1710 0.9324; 0.8150 0.4096 0.9347; 0.6574 0.4896 0.1878; 0.8501 0.7601 0.2058; 0.6708 0.6626 0.4552; 0.8364 0.9160 0.4513; 0.6891 0.5106 0.6980; 0.8336 0.7545 0.6990; 0.6589 0.6595 0.9475; 0.8484 0.9268 0.9348", "O": "0.9940 0.4989 0.1782; 0.8339 0.2197 0.6844"}}, "run_times": ["one phase's search with PET-MAD, and its r²SCAN+rVV10 relaxations in our DFT code, 2 runs (96 atoms): 776 to 1,893 s each on 8 vCPUs (Intel Xeon).", "r²SCAN+rVV10 relaxations and responses to fields and strains, for 1 phase, in our DFT code (96 atoms): 1,298 s on 16 vCPUs (AMD EPYC).", "the phases relaxed again in r²SCAN, in our DFT code, with steps from PET-MAD (96 atoms): 63 s on 8 vCPUs (AMD EPYC).", "r²SCAN relaxations and responses to fields and strains, for 1 phase, in our DFT code (96 atoms): 733 s on 16 vCPUs (Intel Xeon).", "the phases relaxed again in PBEsol, in our DFT code, with steps from PET-MAD (96 atoms): 54 s on 8 vCPUs (AMD EPYC).", "PBEsol relaxations and responses to fields and strains, for 1 phase, in our DFT code (96 atoms): 601 s on 16 vCPUs (Intel Xeon).", "the phases relaxed again in LDA, in our DFT code, with steps from PET-MAD (96 atoms): 62 s on 8 vCPUs (AMD EPYC).", "LDA relaxations and responses to fields and strains, for 1 phase, in our DFT code (96 atoms): 710 s on 16 vCPUs (Intel Xeon).", "HSE06 relaxations and responses to fields and strains, for 1 phase, in our DFT code (96 atoms): 6,563 s on 16 vCPUs (Intel Xeon)."]}